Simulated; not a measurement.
{"formula": "Ca3PdBi3", "space_group": "C2/m", "property": "electric field gradients and quadrupole couplings", "method": {"name": "r²SCAN+rVV10", "program": "our DFT code", "known_error": "In our tests on 74 crystals, 83 quadrupole couplings of various elements lay typically 10% from the measured ones, and within 25% four times in five, though small ones can be far off."}, "notes": ["The gradients are for atoms at rest. Vzz is the tensor's principal value of largest size. A coupling is the size of eQVzz/h, for the isotope's tabulated quadrupole moment Q (Stone, IAEA, INDC(NDS)-0833, 2021, and for Bi arXiv:2503.19488). A site's number counts its element's sites in the structure's order. The gradients are calculated with harder PAW data than usual, which can change the gradients at elements other than Bi by about a tenth.", "Spin–orbit coupling is left out, which can move the gradients at and beside Bi. In our tests it moved some heavy elements' by next to nothing, and Bi's in Bi₂Se₃ by over half.", "The gradient at Pd is what is left of large parts that cancel. In our repeats of gradients over 0.3 × 10²¹ V/m² that passed our other checks, our DFT code's and VASP's sizes differed by over a quarter at 3 of 36 sites of Pd and 12 of 55 of Pt."], "caution": "Some of these results are doubtful; see the notes after them.", "values": {"sites": {"Ca1": {"Vzz_1e21_V_per_m2": 1.29, "asymmetry": 0.85, "isotope": "43Ca", "quadrupole_coupling_size_MHz": 1.27, "highest_NQR_line_MHz": 0.252}, "Ca2": {"Vzz_1e21_V_per_m2": -0.77, "asymmetry": 0.7, "isotope": "43Ca", "quadrupole_coupling_size_MHz": 0.757, "highest_NQR_line_MHz": 0.154}, "Ca3": {"Vzz_1e21_V_per_m2": -1.23, "asymmetry": 0.99, "isotope": "43Ca", "quadrupole_coupling_size_MHz": 1.21, "highest_NQR_line_MHz": 0.232}, "Pd": {"Vzz_1e21_V_per_m2": 3.87, "asymmetry": 0.5, "isotope": "105Pd", "quadrupole_coupling_size_MHz": 61.7, "highest_NQR_line_MHz": 17.7}, "Bi1": {"Vzz_1e21_V_per_m2": 86.6, "asymmetry": 0.15, "Vzz_axis": "towards a neighbouring Bi", "isotope": "209Bi", "quadrupole_coupling_size_MHz": 883, "highest_NQR_line_MHz": 147}, "Bi2": {"Vzz_1e21_V_per_m2": 35.1, "asymmetry": 0.16, "Vzz_axis": "at 66° to its shortest bond (to Pd)", "isotope": "209Bi", "quadrupole_coupling_size_MHz": 358, "highest_NQR_line_MHz": 59.5}, "Bi3": {"Vzz_1e21_V_per_m2": 68.7, "asymmetry": 0.48, "Vzz_axis": "at 80° to its shortest bond (to Pd)", "isotope": "209Bi", "quadrupole_coupling_size_MHz": 701, "highest_NQR_line_MHz": 115}}}, "structure": {"cell": {"a": 11.872, "b": 4.543, "c": 15.258, "beta": 104.34}, "sites": [["Ca", "4i", 0.0478, 0, 0.3934], ["Ca", "4i", 0.0682, 0, 0.9127], ["Ca", "4i", 0.2484, 0, 0.2315], ["Pd", "4i", 0.2719, 0, 0.6131], ["Bi", "4i", 0.3404, 0, 0.9254], ["Bi", "4i", 0.3554, 0, 0.4467], ["Bi", "4i", 0.4647, 0, 0.7598]], "relaxed_in": "r²SCAN+rVV10", "starting_structure": "a calculated one from the Alexandria database"}, "ground_state": {"method": "r²SCAN+rVV10", "program": "our DFT code", "energy_above_hull_meV_per_atom": 63, "magnetic_order": "none"}, "notes_on_the_results": {"notes": ["By Löwdin's projections, Bi1's p orbital along the axis of Vzz holds 1.01 electrons, and the two across it 1.43 each on average; Bi2's p orbital along the axis of Vzz holds 1.13 electrons, and the two across it 1.29 each on average; Bi3's p orbital along the axis of Vzz holds 1.07 electrons, and the two across it 1.40 each on average. These counts move charge from anions to cations, so they compare only between sites with like neighbours, and to about 0.03 electron. In our tests such counts followed large changes of a gradient, but not always those of about 10%.", "At Ca1, Ca2, Ca3 and Pd, a coarser mesh of k-points may change the gradient by up to a quarter, or by 0.04 × 10²¹ V/m² where it is small.", "Where the asymmetry is near 1, Vzz's sign and axis say little."]}, "run_times": {"this_property": ["Our DFT code, r²SCAN+rVV10 single point with electric field gradients, 2 runs (14 atoms, 800 eV cutoff): 45 s (288 k-points) and 1.8 min (540 k-points) on 16 vCPUs (AMD EPYC).", "Our DFT code, r²SCAN+rVV10 single point (14 atoms, 288 k-points): 31 s on 16 vCPUs (AMD EPYC).", "Together these used 48 vCPU-minutes."]}}